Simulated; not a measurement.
{"formula": "C18H13NO4", "space_group": "P-1", "property": "effective masses", "method": {"name": "r²SCAN+rVV10 without spin–orbit coupling or phonons, as the bare bands' conductivity masses, averaged over each edge's carriers at 300 K", "program": "The DFT code and BoltzTraP2 26.3.1"}, "notes": ["A carrier's mass is the harmonic mean over directions.", "The distance to the next band is the least at one k-point, among the states within 0.1 eV of the edge.", "A density-of-states mass gives the effective density of states at 300 K, and can lie under the conductivity mass where a band isn't parabolic.", "Values are capped at 50 mₑ. A heavier mass is only rough, and the interpolation's noise can make it far too light.", "Coordinates of k are in the reciprocal axes of the conventional cell.", "The remaining notes are on the crystal's structure and ground state.", "In a crystal of molecules, the gap in r²SCAN+rVV10 was typically 35 to 45% narrower than by G₀W₀ in our tests."], "structure": {"cell": {"a": 7.185, "b": 9.555, "c": 10.394, "alpha": 73.98, "beta": 83.62, "gamma": 75.84}, "sites": [["C", "2i", 0.0145, 0.0536, 0.1681], ["C", "2i", 0.0526, 0.821, 0.9328], ["C", "2i", 0.0701, 0.6119, 0.0886], ["C", "2i", 0.1004, 0.0498, 0.7928], ["C", "2i", 0.2027, 0.789, 0.5433], ["C", "2i", 0.2241, 0.7958, 0.9964], ["C", "2i", 0.2317, 0.6576, 0.0982], ["C", "2i", 0.2289, 0.6284, 0.5466], ["C", "2i", 0.275, 0.0271, 0.8521], ["C", "2i", 0.2653, 0.3109, 0.5089], ["C", "2i", 0.2983, 0.4376, 0.4137], ["C", "2i", 0.2959, 0.1793, 0.4681], ["C", "2i", 0.3386, 0.9006, 0.9542], ["C", "2i", 0.3466, 0.6746, 0.3056], ["C", "2i", 0.3569, 0.4332, 0.2821], ["C", "2i", 0.3552, 0.1741, 0.3371], ["C", "2i", 0.3823, 0.5837, 0.1987], ["C", "2i", 0.3838, 0.3031, 0.242], ["H", "2i", 0.0166, 0.5153, 0.144], ["H", "2i", 0.0512, 0.1521, 0.7165], ["H", "2i", 0.1517, 0.0348, 0.2107], ["H", "2i", 0.116, 0.8627, 0.4609], ["H", "2i", 0.1362, 0.8039, 0.6394], ["H", "2i", 0.2225, 0.3132, 0.6112], ["H", "2i", 0.2756, 0.0785, 0.5422], ["H", "2i", 0.3424, 0.8187, 0.5282], ["H", "2i", 0.3606, 0.1106, 0.8186], ["H", "2i", 0.3391, 0.4628, 0.8032], ["H", "2i", 0.3826, 0.069, 0.3098], ["H", "2i", 0.4272, 0.3031, 0.1388], ["H", "2i", 0.4728, 0.8829, 1.001], ["O", "2i", 0.0409, 0.2917, 0.0113], ["O", "2i", 0.2042, 0.5337, 0.6497], ["O", "2i", 0.3708, 0.7987, 0.2892], ["O", "2i", 0.4368, 0.4134, 0.8689], ["N", "2i", 0.283, 0.5848, 0.4277]], "relaxed_in": "r²SCAN+rVV10", "starting_structure": "a measured one from the Crystallography Open Database"}, "values": {"electron_mass_mₑ": 8.1, "electron_masses_by_direction_mₑ": {"at 17° from [1−10]": 4.5, "at 18° from [111]": 9.6, "at 9° from [10−1]": 22}, "electron_density_of_states_mass_mₑ": 5.5, "effective_density_of_conduction_states_at_300_K_per_cm3": 3.2e+20, "conduction_bottom_at": "Γ", "distance_to_the_next_conduction_band_eV": 0.15, "hole_mass_mₑ": 23, "hole_masses_by_direction_mₑ": {"along [1−10]": 8.6, "at 3° from the normal to the ab plane": "over 50", "at 17° from [110]": "over 50"}, "hole_density_of_states_mass_mₑ": 15, "effective_density_of_valence_states_at_300_K_per_cm3": 1.4e+21, "valence_top_at": "zone-boundary point k = (0.5, 0, 0.5)", "distance_to_the_next_valence_band_eV": 0.01}, "ground_state": {"method": "r²SCAN+rVV10", "program": "dft", "energy_above_hull_meV_per_atom": 229, "magnetic_order": "none"}, "notes_on_the_results": {"notes": ["Holes, whose edge lies at the zone-boundary point k = (0.5, 0, 0.5): 8.58 mₑ along [1−10], 110 at 3° from the normal to the ab plane and 460 at 17° from [110], with a harmonic mean of 23.5. Their density-of-states mass, with all bands and valleys, is 14.7 mₑ. At the edge's own wavevector, the next band lies 0.18 eV lower. Among the states within 0.1 eV of the edge, that vertical distance falls to about 0.01 eV.", "The remaining notes are on the crystal's structure and ground state.", "Its volume ends 8% smaller than in the measured structure from which it began. The calculation leaves out thermal and zero-point expansion."], "on_the_method": {"known_error": "We have no test on crystals of molecules or on bands as narrow as its electrons' and holes', whose masses depend strongly on the functional, and whose real carriers often hop as small polarons."}}, "run_times": {"this_property": ["r²SCAN+rVV10 single point with band energies, 5 runs (72 atoms, 18 k-points): from 13 s (bands at 1 k-point) to 1.7 min (bands at 320 k-points) on 16 vCPUs (Intel Xeon), summing to 5.2 min.", "BoltzTraP2, band interpolation and Boltzmann transport (72 atoms, 5 bands, 273 irreducible k-points): 2 s on 4 vCPUs (AMD EPYC).", "Together these used 83 vCPU-minutes."]}}